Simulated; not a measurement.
{"formula": "Pd5Zn2Sb", "space_group": "Fmm2", "property": "orbital make-up of the electronic states", "method": {"name": "r²SCAN, with Löwdin's projections of the states", "program": "our DFT code", "known_error": "In our tests on 61 crystals, our DFT code and VASP agreed within 0.05 eV on a centre and 1 point on a share nine times in ten, but another choice of orbitals often changes a share by 10 to 60% of itself, and typically moves a centre by 0.1 eV, or by 0.3 for an early metal's d and 0.7 for a metal's p."}, "notes": ["Our DFT code projects the states on free atoms' orbitals, made orthogonal by Löwdin's method, and our own script averages over energy, so counts and shares are approximate.", "A shell's centre is the mean energy of the middle 80% of its filled states, over all its element's atoms, and its marks are the means around their 10% and 90% points. Its count includes its share of the bonds, so a formally empty shell has one too.", "In our tests against measurement (in arXiv:1505.05245 and arXiv:2007.11150), r²SCAN put the d states of Zn and Cd 1.6 to 3.2 eV too high.", "Energies are from the Fermi level, and states are counted down to −12 eV, or −17 for Zn 3d, Sb 5s and Sb 5p. A shell may have gaps between its marks, so its centre is a mean and needn't be a level. Weight in a distant band can pull a mark far out, and the centre too.", "Densities of states are of both spins, and are converged to about 5%, except beside narrow peaks and in dips. Those at the Fermi level are averaged over about 0.1 eV, so beside a steep edge they take in its tail.", "The rest of the states lies in shells that aren't named, such as most elements' outer s, or in no orbital, as between the atoms. Most metals' empty p shells aren't projected on, so their neighbours' counts and shares take in part of that weight.", "These states are calculated without spin–orbit coupling, which would split Sb 5p."], "structure": {"cell": {"a": 5.662, "b": 9.204, "c": 9.407}, "sites": [["Pd", "4a", 0, 0, 0], ["Pd", "8b", 0.25, 0.25, 0.0621], ["Pd", "8d", 0.2421, 0, 0.2548], ["Zn", "8c", 0, 0.2376, 0.8072], ["Sb", "4a", 0, 0, 0.5078]], "relaxed_in": "r²SCAN", "starting_structure": "a calculated one from the Alexandria database"}, "values": {"filled_shells": {"Pd 4d": {"electrons_per_atom": 9.4, "centre_eV": -3.12, "lower_mark_eV": -5.2, "upper_mark_eV": -1.4}, "Zn 3d": {"electrons_per_atom": 10.0, "centre_eV": -7.48, "lower_mark_eV": -7.7, "upper_mark_eV": -6.9}, "Sb 5s": {"electrons_per_atom": 1.6, "centre_eV": -10.48, "lower_mark_eV": -11.7, "upper_mark_eV": -2.6}, "Sb 5p": {"electrons_per_atom": 3.3, "centre_eV": -5.05, "lower_mark_eV": -7.3, "upper_mark_eV": -1.4}}, "states_at_the_fermi_level_per_eV_per_atom": 0.35, "mean_states_per_eV_per_atom_in_ranges_from_the_fermi_level": {"−1.5 to 0 eV": 0.58, "−0.3 to 0 eV": 0.28, "0 to 0.3 eV": 0.43, "0 to 1.5 eV": 0.36}, "shares_at_the_fermi_level_percent": {"Pd 4d": 46, "Sb 5p": 18, "Sb 5s": 1, "the rest": 34}, "states_at_the_fermi_level_per_eV_per_atom_of_its_element": {"Pd 4d": 0.26, "Zn 3d": 0.005, "Sb 5s": 0.041, "Sb 5p": 0.5}}, "ground_state": {"method": "r²SCAN", "program": "our DFT code", "energy_above_hull_meV_per_atom": 107, "magnetic_order": "none"}, "notes_on_the_results": {"notes": ["Within 1.5 eV of the Fermi level the density of states, per eV and atom and averaged over about 0.1 eV, is highest (1.15) at the lower end of that range. Within 1.5 eV of the Fermi level it is lowest (0.27) at −0.15 eV.", "The remaining notes are on the crystal's structure and ground state.", "The crystal's relaxation began in space group Cm with 8 atoms in the primitive cell, and ended within 0.03 Å of the higher symmetry of space group Fmm2."]}, "run_times": {"this_property": ["Our DFT code, r²SCAN single point with density of states (8 atoms, 8×8×8 k-mesh, 3,150-point k-mesh for the density of states): 1.8 min on 16 vCPUs (Intel Xeon)."]}}